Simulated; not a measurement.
{"series": "Core levels of the products of the adsorption of compounds of Ga on bare NiSi(010), in the setting Pnma, whose b is the shortest axis", "what_changes": "the ligands", "about": "These values are gathered from the members' own records, and the series may have further members that aren't given here. A pair of members is compared in the methods that have both. The methods disagree on it if two put it in opposite orders, each by more than any stated margin, and it's otherwise too close to tell if one is within that margin. Signs are counted likewise. A percentage is null where the mean size is within the margin. Agreement between methods doesn't show that they're right.", "quantities": [{"quantity": "Ga 2p3/2 binding energy from the Fermi level, in eV", "methods_and_checks": ["Plane-wave PAW DFT in VASP 6.6.1, as the difference of total energies with and without a core hole, corrected on a surface for the hole's periodic images. Each functional takes the same structure, which r²SCAN+rVV10 in our DFT code relaxed, mostly from a learned potential's proposal. Each element's binding energies are tied to one measured line, so the functionals' agreement on their size shows little, and it's their changes between members that test them. The runs have a frozen core, and on our test molecules r²SCAN's 2p shifts of Al, Si, P and S were on average 6 to 7% larger than all-electron PySCF's, by up to 0.6 eV, and some metals' were off by as large a share or more. A small shift whose initial- and final-state parts nearly cancel can be off by a larger one. A member with unlike atoms of an element gives the sort that its note names. Unless the quantity names an element, that atom can be of another element from one member to the next, as the one that binds comes first. Outside metals each face has its own zero, its vacuum level, so a change of binding energy between faces includes that of their potentials, and spectra wouldn't show it as it stands. Members can differ in their site and coverage, and their own records have the known errors."], "members": [{"member": "GaCl3", "note": "2p3/2 of Ga in Cl2Ga, bonded to 2 Cl, and to 2 Si of the surface; its sort is unchecked against measurements", "r²SCAN": 1116.45, "RPBE": 1116.41, "PBEsol": 1116.39}, {"member": "GaMe3", "note": "2p3/2 of Ga in CH3Ga, bonded to C, and to 2 Ni and 2 Si of the surface; its sort is unchecked against measurements", "r²SCAN": 1116.17, "RPBE": 1116.18, "PBEsol": 1116.18}, {"member": "GaEt3", "note": "2p3/2 of Ga in C2H5Ga, bonded to C, and to 2 Ni of the surface; its sort is unchecked against measurements", "r²SCAN": 1116.63, "RPBE": 1116.63, "PBEsol": 1116.61}], "agreement": {"margin": 0.1, "all methods": {"on_each_member's_sign": {"agree": 3, "disagree": 0}, "on_each_pair's_order": {"agree": 3, "disagree": 0}}, "RPBE against r²SCAN": {"on_each_member's_sign": {"agree": 3, "disagree": 0}, "on_each_pair's_order": {"agree": 3, "disagree": 0}, "mean_difference": -0.01, "mean_absolute_difference_as_percent_of_the_mean_size": 0.0, "mean_absolute_difference_in_changes_between_members_as_percent_of_their_mean_size": 10.9}, "PBEsol against r²SCAN": {"on_each_member's_sign": {"agree": 3, "disagree": 0}, "on_each_pair's_order": {"agree": 3, "disagree": 0}, "mean_difference": -0.0233, "mean_absolute_difference_as_percent_of_the_mean_size": 0.0, "mean_absolute_difference_in_changes_between_members_as_percent_of_their_mean_size": 15.2}}}, {"quantity": "shift from the substrate's own line, of a surface atom that the species has changed, in eV", "methods_and_checks": ["Plane-wave PAW DFT in VASP 6.6.1, as the difference of total energies with and without a core hole, corrected on a surface for the hole's periodic images. Each functional takes the same structure, which r²SCAN+rVV10 in our DFT code relaxed, mostly from a learned potential's proposal. Each element's binding energies are tied to one measured line, so the functionals' agreement on their size shows little, and it's their changes between members that test them. The runs have a frozen core, and on our test molecules r²SCAN's 2p shifts of Al, Si, P and S were on average 6 to 7% larger than all-electron PySCF's, by up to 0.6 eV, and some metals' were off by as large a share or more. A small shift whose initial- and final-state parts nearly cancel can be off by a larger one. A member with unlike atoms of an element gives the sort that its note names. Unless the quantity names an element, that atom can be of another element from one member to the next, as the one that binds comes first. Outside metals each face has its own zero, its vacuum level, so a change of binding energy between faces includes that of their potentials, and spectra wouldn't show it as it stands. Members can differ in their site and coverage, and their own records have the known errors."], "members": [{"member": "GaCl3", "note": "2p3/2 of surface Ni bonded to 4 Si, and to Cl of the species; its sort is unchecked against measurements", "r²SCAN": -0.91, "RPBE": -0.89, "PBEsol": -0.88}, {"member": "GaMe3", "note": "2p3/2 of surface Ni bonded to 4 Si, and to Ga of the species; its sort is unchecked against measurements", "r²SCAN": -0.57, "RPBE": -0.54, "PBEsol": -0.54}, {"member": "GaEt3", "note": "2p3/2 of surface Ni bonded to 4 Si, and to Ga of the species; its sort is unchecked against measurements", "r²SCAN": -0.42, "RPBE": -0.41, "PBEsol": -0.41}], "agreement": {"margin": 0.1, "all methods": {"on_each_member's_sign": {"agree": 3, "disagree": 0}, "on_each_pair's_order": {"agree": 3, "disagree": 0}}, "RPBE against r²SCAN": {"on_each_member's_sign": {"agree": 3, "disagree": 0}, "on_each_pair's_order": {"agree": 3, "disagree": 0}, "mean_difference": 0.02, "mean_absolute_difference_as_percent_of_the_mean_size": 3.2, "mean_absolute_difference_in_changes_between_members_as_percent_of_their_mean_size": 4.1}, "PBEsol against r²SCAN": {"on_each_member's_sign": {"agree": 3, "disagree": 0}, "on_each_pair's_order": {"agree": 3, "disagree": 0}, "mean_difference": 0.0233, "mean_absolute_difference_as_percent_of_the_mean_size": 3.7, "mean_absolute_difference_in_changes_between_members_as_percent_of_their_mean_size": 4.1}}}, {"quantity": "shift of the named atom's line from the free molecule's, in eV", "methods_and_checks": ["Plane-wave PAW DFT in VASP 6.6.1, as the difference of total energies with and without a core hole, corrected on a surface for the hole's periodic images. Each functional takes the same structure, which r²SCAN+rVV10 in our DFT code relaxed, mostly from a learned potential's proposal. Each element's binding energies are tied to one measured line, so the functionals' agreement on their size shows little, and it's their changes between members that test them. The runs have a frozen core, and on our test molecules r²SCAN's 2p shifts of Al, Si, P and S were on average 6 to 7% larger than all-electron PySCF's, by up to 0.6 eV, and some metals' were off by as large a share or more. A small shift whose initial- and final-state parts nearly cancel can be off by a larger one. A member with unlike atoms of an element gives the sort that its note names. Unless the quantity names an element, that atom can be of another element from one member to the next, as the one that binds comes first. Outside metals each face has its own zero, its vacuum level, so a change of binding energy between faces includes that of their potentials, and spectra wouldn't show it as it stands. Members can differ in their site and coverage, and their own records have the known errors."], "members": [{"member": "GaMe3", "note": "2p3/2 of Ga in CH3Ga, bonded to C, and to 2 Ni and 2 Si of the surface; counted from free GaMe3's Ga bonded to 3 C; its sort is unchecked against measurements", "r²SCAN": -2.27, "RPBE": -2.29, "PBEsol": -2.17}, {"member": "GaEt3", "note": "2p3/2 of Ga in C2H5Ga, bonded to C, and to 2 Ni of the surface; counted from free GaEt3's Ga bonded to 3 C; its sort is unchecked against measurements", "r²SCAN": -1.42, "RPBE": -1.45, "PBEsol": -1.32}], "agreement": {"margin": 0.1, "all methods": {"on_each_member's_sign": {"agree": 2, "disagree": 0}, "on_each_pair's_order": {"agree": 1, "disagree": 0}}, "RPBE against r²SCAN": {"on_each_member's_sign": {"agree": 2, "disagree": 0}, "on_each_pair's_order": {"agree": 1, "disagree": 0}, "mean_difference": -0.025, "mean_absolute_difference_as_percent_of_the_mean_size": 1.4, "mean_absolute_difference_in_changes_between_members_as_percent_of_their_mean_size": 1.2}, "PBEsol against r²SCAN": {"on_each_member's_sign": {"agree": 2, "disagree": 0}, "on_each_pair's_order": {"agree": 1, "disagree": 0}, "mean_difference": 0.1, "mean_absolute_difference_as_percent_of_the_mean_size": 5.4, "mean_absolute_difference_in_changes_between_members_as_percent_of_their_mean_size": 0.0}}}, {"quantity": "C 1s binding energy from the Fermi level, in eV", "methods_and_checks": ["Plane-wave PAW DFT in VASP 6.6.1, as the difference of total energies with and without a core hole, corrected on a surface for the hole's periodic images. Each functional takes the same structure, which r²SCAN+rVV10 in our DFT code relaxed, mostly from a learned potential's proposal. Each element's binding energies are tied to one measured line, so the functionals' agreement on their size shows little, and it's their changes between members that test them. The runs have a frozen core, and on our test molecules r²SCAN's 2p shifts of Al, Si, P and S were on average 6 to 7% larger than all-electron PySCF's, by up to 0.6 eV, and some metals' were off by as large a share or more. A small shift whose initial- and final-state parts nearly cancel can be off by a larger one. A member with unlike atoms of an element gives the sort that its note names. Unless the quantity names an element, that atom can be of another element from one member to the next, as the one that binds comes first. Outside metals each face has its own zero, its vacuum level, so a change of binding energy between faces includes that of their potentials, and spectra wouldn't show it as it stands. Members can differ in their site and coverage, and their own records have the known errors."], "members": [{"member": "GaMe3", "note": "1s of C in CH3, bonded to 3 H, and to Si of the surface; the mean of 1 at 283.49 and 1 at 283.71 in r²SCAN; its sort is unchecked against measurements", "r²SCAN": 283.6, "RPBE": 283.64, "PBEsol": 283.66}, {"member": "GaEt3", "note": "1s of C in C2H5, bonded to 2 H and C, and to Si of the surface; its sort is unchecked against measurements", "r²SCAN": 283.73, "RPBE": 283.78, "PBEsol": 283.83}], "agreement": {"margin": 0.1, "all methods": {"on_each_member's_sign": {"agree": 2, "disagree": 0}, "on_each_pair's_order": {"agree": 1, "disagree": 0}}, "RPBE against r²SCAN": {"on_each_member's_sign": {"agree": 2, "disagree": 0}, "on_each_pair's_order": {"agree": 1, "disagree": 0}, "mean_difference": 0.045, "mean_absolute_difference_as_percent_of_the_mean_size": 0.0, "mean_absolute_difference_in_changes_between_members_as_percent_of_their_mean_size": 7.7}, "PBEsol against r²SCAN": {"on_each_member's_sign": {"agree": 2, "disagree": 0}, "on_each_pair's_order": {"agree": 1, "disagree": 0}, "mean_difference": 0.08, "mean_absolute_difference_as_percent_of_the_mean_size": 0.0, "mean_absolute_difference_in_changes_between_members_as_percent_of_their_mean_size": 30.8}}}]}